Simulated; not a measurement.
{"property": "adsorption energy", "adsorbate": "CoCp(CO)2", "adsorbate_name": "dicarbonyl(cyclopentadienyl)cobalt", "adsorbate_formula": "C7H5CoO2", "surface": "bare NiAl(110)", "series": ["Adsorption of compounds of Co on bare NiAl(110), changing the ligands", "Adsorption of CoCp(CO)2 on bare silicides and aluminides, changing the compound"], "definition": "The energy of the slab with one adsorbate, less those of the relaxed clean slab and the free adsorbate, so that a negative one means binding. It has no zero-point, thermal or spin–orbit term.", "method": "Plane-wave PAW DFT, with a dipole correction and Gaussian smearing of 0.2 eV, extrapolated to none. r²SCAN+rVV10 relaxed the slabs at a cutoff of 570 eV with a shifted 2×2 mesh, and their energies are single points with a Γ-centred 3×3 mesh. rev-vdW-DF2 and vdW-DF2 each relaxed the lowest structure and its references again, with no search of its own (so a looser form may be lower in it) and with the slab scaled to its own lattice, at 510 eV (570 for vdW-DF2). The free adsorbate is in a box, at Γ with 0.01 eV of smearing, relaxed from a conformer that the learned potential OrbMol chose. The DFT code's cutoffs are the middle of a smooth edge, and its single points have its search for lower electronic states. The slab's runs have no spin, and that with the adsorbate was tested for a magnetic state.", "slab": "The slab was cut from the bulk crystal, with 4 atomic layers. The lowest 2 are held at the bulk's places. Its cell has 32 Ni and 32 Al, and one adsorbate on one side, which is 1.08 per nm².", "search": "The learned potential PET-MAD with D3 and another learned potential proposed poses from 240 starts and 48 further moves. DFT took a few steps in 14 trials, and went on to relax 4. The search was for the whole molecule, and didn't look for its reactions, whose products may lie much lower. A further search with PET-MAD, from 80 more starts, let the molecule's ligands slip on its metal, and DFT's trials include its best whole poses. Starts were put in contact, so a barrier may lie between the gas and a structure here.", "known_errors": "Against 16 measured energies of NH₃ and small organic molecules on Cu, Ag, Au and Pt, r²SCAN+rVV10 failed our check. It missed them by 0.22 eV on average (31% of their mean), always binding too strongly, and changes between like cases by 0.22 eV (42%). The other methods' errors in the energies were 11% in rev-vdW-DF2, 34% in vdW-DF2 and 55% in RPBE (4 cases). None of those adsorbates had Co. Against the RPA on its own structures, on Cu, Ru, Mo and TiN, r²SCAN+rVV10 bound molecules more strongly by 0.42 eV on average (44%, in 38 cases), and atoms and radicals by 0.45 eV (12%, in 17). rev-vdW-DF2 did so by 21% and 13%. In 70 random cases, two searches that were at least as thorough as this one differed by over 0.05 eV in five (by up to 1.2 eV, or about 50%), and in a sixth only one of them found a minimum with the molecule whole. So a lower structure is missed in a few per cent or more. In 25 cases, 1.3 to 2 times the area moved the energy by 0.02 eV on average (1%), and 0.19 at most. On ten metallic faces two more held layers moved CO's and O's energies by 0.06 eV on average (2%), and by 0.13 at most.", "adsorption_energy_eV": {"r²SCAN+rVV10": -1.84, "rev-vdW-DF2": -1.61, "vdW-DF2": -0.53}, "agreement": "The 3 functionals agree on the sign. They span 1.31 eV, or 71% of r²SCAN+rVV10's value.", "log10_of_the_desorption_rate_per_s": {"about": "Only an estimate, which takes the binding energy for the barrier. Its prefactor of 1e16 per second is assumed, and could be off by two or three powers of ten. Each 0.1 eV of error in the energy is about another, and r²SCAN+rVV10 mostly binds too strongly, so the true rate is probably higher, and may lie outside the range. A reaction may come first.", "150 °C": {"r²SCAN+rVV10": -6, "range_over_the_functionals": [-6, 10]}, "300 °C": {"r²SCAN+rVV10": 0, "range_over_the_functionals": [0, 11]}}, "in_r²SCAN+rVV10": {"geometry": {"about": "A bond here is a distance within 0.4 Å of the sum of two covalent radii, or 0.3 Å with H.", "binding": "2 of its C are each bonded to 1 Ni of the surface; its Co is bonded to 1 Al of the surface.", "bonds_to_the_surface": {"adsorbate C (which had bonds to 1 Co and 1 O) to surface Ni": {"ang": [1.87, 1.87], "bond_index_ICOBI": [0.49, 0.49]}, "adsorbate Co (which had bonds to 7 C) to surface Al": {"ang": [2.48], "bond_index_ICOBI": [0.36]}}, "height_of_its_lowest_C_over_the_outermost_Al_and_Ni_ang": 1.96, "its_most_changed_bonds_free_and_adsorbed_ang": {"Co–C": [[1.716, 1.895], [1.714, 1.89], [2.063, 2.165], [2.087, 2.162]], "C–O": [[1.15, 1.183], [1.15, 1.182]], "C–C": [[1.441, 1.42], [1.405, 1.422], [1.437, 1.421], [1.415, 1.421]]}, "largest_move_in_the_slab_but_for_H_ang": {"Ni": 0.29}, "shortest_distance_to_its_periodic_images_ang": 4.26}, "parts_of_the_energy_eV": {"straining_the_slab": 0.53, "straining_the_adsorbate": 2.32, "between_its_periodic_images_without_the_slab": -0.03, "joining_the_two_in_those_shapes": -4.66}, "rVV10's_term_within_the_whole_eV": -0.66, "bader_charges_e": {"net_on_the_adsorbate's_atoms": -0.77, "at_its_closest_bonds_before_and_after": {"adsorbate C (which had bonds to 1 Co and 1 O)": [0.97, 0.73], "surface Ni": [-1.81, -1.14], "adsorbate Co (which had bonds to 7 C)": [0.67, 0.29], "surface Al": [1.51, 1.73]}}, "dipole_of_the_free_adsorbate_debye": 3.1, "work_function_clean_and_covered_eV": [4.87, 4.19], "d_band_centre_of_the_clean_site_from_the_fermi_level_eV": {"Ni": -1.65}, "other_relaxed_structures": [{"binding": "2 of its C are each bonded to 1 Ni of the surface; its Co is bonded to 1 Al of the surface; 1 of its O is bonded to 1 Al of the surface.", "closest_bonds": ["adsorbate C (which had bonds to 1 Co and 1 O) to surface Ni, 1.83 Å", "adsorbate C (which had bonds to 1 Co and 1 O) to surface Ni, 1.86 Å"], "energy_from_the_same_zero_eV": -1.82}], "structure": {"about": "In Å, from the slab's nearest atom, with z along the outward normal.", "cell_ang": [[11.43, 0.0, 0.0], [-5.715, 8.082, 0.0], [0.0, 0.0, 27.0]], "adsorbate": ["Co 1.46 -0.77 2.00", "C 0.27 -1.56 3.54", "C 0.81 -2.67 2.83", "C 2.22 -2.58 2.90", "C 2.56 -1.43 3.66", "C 1.35 -0.79 4.06", "H -0.78 -1.32 3.64", "H 0.24 -3.44 2.33", "H 2.92 -3.28 2.46", "H 3.56 -1.08 3.87", "H 1.27 0.13 4.62", "C 0.10 0.53 1.79", "O -0.46 1.24 2.55", "C 2.81 0.52 1.78", "O 3.35 1.27 2.53"], "nearest_atoms_of_the_slab": ["Ni 0.00 0.00 0.00", "Ni 2.91 -0.01 -0.01", "Al 1.46 -2.09 -0.10", "Ni 0.00 -4.06 -0.32", "Al 1.45 2.10 -0.20", "Al 4.34 2.03 -0.13", "Al -1.43 2.04 -0.13", "Ni 2.92 -4.06 -0.32", "Al 4.36 -2.04 -0.13", "Al -1.44 -2.04 -0.13", "Ni -2.87 -0.01 -0.28", "Ni 5.79 0.00 -0.28", "Al 1.46 -6.05 -0.09"]}}, "as_the_other_functionals_relaxed_it": {"rev-vdW-DF2": {"lattice_longer_by_percent": 0.8, "bond_from_its_C_to_Ni_ang": 1.89}, "vdW-DF2": {"lattice_longer_by_percent": 2.8, "bond_from_its_C_to_Ni_ang": 1.95}}, "orbital_levels_from_the_vacuum_eV": {"about": "An empty level within 1.2 eV of the vacuum is left out.", "r²SCAN+rVV10": {"free_adsorbate": {"highest_filled": -5.24, "lowest_empty": -2.22}}}, "runs_below": "They are those on the slab with its adsorbate, and any that ran out of memory. The references' had like inputs, and are left out with their warnings. The first steps were stopped after six on purpose, which the DFT code can call a failure.", "run_times": ["relaxations with a learned potential, and not DFT (79 atoms): 38 s on one shared H100.", "search for poses with the learned potential PET-MAD-S 1.6.0 and D3, 2 runs (79 atoms): 982 to 1,219 s each on 16 vCPUs (AMD EPYC).", "r²SCAN+rVV10 first steps from several poses in the DFT code, 4 runs (79 atoms): 376 to 915 s each on 8 vCPUs (AMD EPYC, Intel Xeon).", "r²SCAN+rVV10 relaxation, 5 runs (79 atoms): 109 to 419 s each on 8 vCPUs (AMD EPYC, Intel Xeon).", "r²SCAN+rVV10 single point (79 atoms): 531 s on 16 vCPUs (AMD EPYC).", "r²SCAN+rVV10 single point, 2 runs (79 atoms): 261 to 586 s each on 8 vCPUs (AMD EPYC, Intel Xeon).", "rev-vdW-DF2 relaxation (79 atoms): 276 s on 8 vCPUs (AMD EPYC).", "rev-vdW-DF2 single point (79 atoms): 57 s on 8 vCPUs (AMD EPYC).", "vdW-DF2 relaxation (79 atoms): 459 s on 8 vCPUs (AMD EPYC).", "vdW-DF2 single point (79 atoms): 83 s on 8 vCPUs (AMD EPYC)."]}